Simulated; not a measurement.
{"formula": "Cs4RbNp3O12", "space_group": "I4/mmm", "property": "magnetic ground state among collinear orders", "method": {"name": "r²SCAN+U (U = 1 eV on Np)", "program": "dft", "known_error": "Our tests don't give its error for the magnetic order of a compound of Np or Pu, and it can choose the wrong order, or give one to a crystal that really has none."}, "notes": ["The moments are spins alone, and a site's is that within a sphere whose radius is about 0.4 of its atom's shortest bond.", "A label such as Np2 counts that element's sites, in the structure's order.", "The values with spin–orbit coupling rest on a further run, with no atom moved and the spins started along c. All the others leave it out. A small change in an actinide's spin doesn't show that the coupling matters little.", "The moments on neptunium are the spins alone, without the orbital moment, which opposes the spin and is usually as large or larger. The real moments on neptunium, and their order, may be quite different, or they may vanish.", "With spin–orbit coupling a gap in r²SCAN+U is usually too narrow, so it needn't be nearer the real one than the gap without.", "With a U, an order of the f orbitals can distort a crystal far more than it really does."], "caution": "Some of these results are doubtful; see the notes after them.", "structure": {"cell": {"a": 9.004, "c": 8.965}, "sites": [["Cs", "8f", 0.25, 0.25, 0.25], ["Rb", "2a", 0, 0, 0], ["Np", "2b", 0, 0, 0.5], ["Np", "4c", 0, 0.5, 0], ["O", "4d", 0, 0.5, 0.25], ["O", "4e", 0, 0, 0.2955], ["O", "8i", 0.2972, 0, 0], ["O", "8j", 0.2598, 0.5, 0]], "relaxed_in": "r²SCAN+U (U = 1 eV on Np)", "starting_structure": "a calculated one from the Alexandria database"}, "values": {"magnetic_order": "antiferromagnetic", "kind_of_order_is_decided_in_this_method": true, "net_moment_μB_per_formula_unit": 0.0, "site_moments_μB": {"Np2": [0.89, -0.89], "O3": [0.04, -0.04]}, "with_spin_orbit": {"sizes_of_spin_moments_μB": {"Np": {"from": 0.0, "to": 0.82}}}, "without_it_on_the_same_k_points": {"sizes_of_spin_moments_μB": {"Np": {"from": 0.0, "to": 0.89}}}, "list_of_orders": [{"order": "spins opposed in all of the Np2–Np2 pairs at 4.48 Å and none at 6.37 Å", "energy_meV_per_magnetic_atom": -6.5}, {"order": "the ground state's order (spins opposed in all of the Np2–Np2 pairs at 4.48 Å and all at 6.37 Å)", "energy_meV_per_magnetic_atom": -6.4}, {"order": "spins opposed in all of the Np2–Np2 pairs at 4.48 Å and half at 6.37 Å", "energy_meV_per_magnetic_atom": -6.3}, {"order": "spins opposed in half of the Np2–Np2 pairs at 4.48 Å and half at 6.37 Å", "energy_meV_per_magnetic_atom": -3.2}, {"order": "parallel spins", "energy_meV_per_magnetic_atom": 0}]}, "ground_state": {"method": "r²SCAN+U", "program": "dft", "energy_above_hull_meV_per_atom": 28}, "notes_on_the_results": {"notes": ["By their coarse meshes of k-points, the list's energies can be several meV off.", "The crystal's relaxation began in space group Im-3m with 20 atoms in the primitive cell, and didn't keep that symmetry.", "Spins are opposed in all of the Np2–Np2 pairs at 4.48 Å and in all at 6.37 Å. The spins form alternating (101) layers, 3.2 Å apart. In the usual cubic axes of the undistorted crystal, they are (110) layers. The pairs that O bridges at over 140° are Np–O–Np at 4.48 Å (180°), all opposed.", "This is the lowest state found from eight collinear starts. The list's distances and energies, per magnetic atom, are from rougher runs with fewer k-points, on the structure relaxed from parallel spins. With the full k-points, and relaxed only where that promised a gain, this state lies 6.4 meV per magnetic atom below parallel spins. Relaxing this order promised next to no gain, so its structure is the one to which the parallel start relaxed. The order that is lowest in the list has no final run to set against this one, so the pattern of the opposed spins is in doubt. The list leaves out further states, from −0.2 up. The atoms that count as magnetic here are 2/3 of the Np.", "The electrons with a U may settle in several states, and this is the lowest that a search found in this cell. The orbitals with a U have less symmetry than the starting structure, and the atoms were free to follow. A run that starts from free atoms' orbitals, with high parallel spins, ends instead in a metal. That lies 15 meV per atom above the lowest state that a search of the orbitals finds, with both on a starting guess that a learned potential had relaxed and DFT hadn't."]}}